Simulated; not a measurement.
{"formula": "Cu2ZrIn", "space_group": "P6_3/mmc", "property": "optical response and colour of a metal", "method": {"name": "r²SCAN", "program": "dft", "known_error": "In our tests on 21 metals, its reflectance near 633 nm missed the measured one by 4 percentage points in the median, but by 19 to 28 in copper, TiN and AuAl₂, and in an earlier test by 38 in VN."}, "notes": ["The spectrum is that of independent particles, without local fields or spin–orbit coupling. The free electrons' damping isn't calculated, but taken as 0.1 eV. The transitions between bands are smeared by 0.1 eV, and their lifetimes, which would smooth peaks and dips, are left out.", "A reflectance is a flat surface's at normal incidence, and the colour is that of its mirror reflection in daylight. They and ε are means over polarisations. The film is free-standing and has that mean ε, and the sunlight is AM1.5G. The sphere is far smaller than the wavelength, and a value for a range is a mean over photon energy. The dip is the lowest clear local minimum from 390 to 750 nm, and its place is only rough.", "r²SCAN puts the filled d bands of Cu too high, so any transitions from them begin too low, in a true metal by some tenths of an eV.", "The lowest plasmon is taken as the first energy at which ε₁ rises through zero with an ε₂ under 2, or under 5 if that zero is sharp. The strongest peak of energy loss can lie far higher. Over 8 eV ε₁ often grazes zero, so the plasmon can be many eV wide, and another zero could have counted. Its energy hasn't been tested against measurement."], "structure": {"cell": {"a": 4.382, "c": 8.028}, "sites": [["Cu", "4f", "1/3", "2/3", 0.5969], ["Zr", "2c", "1/3", "2/3", 0.25], ["In", "2a", 0, 0, 0]], "relaxed_in": "r²SCAN", "starting_structure": "a calculated one from the Alexandria database"}, "values": {"unscreened_plasma_energy_of_free_electrons_eV": 3.54, "least_unscreened_plasma_energy_over_polarisations_eV": 3.35, "polarisation_of_plasmon_and_onset": "along c", "lowest_plasmon_eV": 13.55, "interband_onset_eV": null, "reflectance_percent": {"450 nm": 47, "550 nm": 53, "633 nm": 55, "650 nm": 54}, "permittivity_at_633_nm": {"ε1": 8.8, "ε2": 29}, "dip_in_reflectance": {"wavelength_nm": 430, "reflectance_percent": 45}, "interband_ε2": {"0.5 eV": 18, "0.75 eV": 18, "1 eV": 19, "1.25 eV": 21, "1.5 eV": 19, "2 eV": 28, "3 eV": 17, "5 eV": 11}, "colour_CIELAB": {"L*": 78, "a*": 1, "b*": 6, "C*": 6}, "sunlight_absorbed_by_an_opaque_piece_percent": 49, "daylight_through_a_10_nm_film_percent": 21, "width_of_hyperbolic_range_eV": 0.0, "absorption_of_a_small_sphere_in_water_um2_per_um3": {"400 to 700 nm": 12, "700 to 1350 nm": 4.6}, "mean_interband_ε2_from_800_to_2500_nm": 19}, "ground_state": {"method": "r²SCAN", "program": "dft", "energy_above_hull_meV_per_atom": 0, "magnetic_order": "none"}, "notes_on_the_results": {"notes": ["The free electrons' plasma energy is 3.54 eV (3.4 across c and 3.9 along c). The plasmon is given for light polarised along c, where the crystal conducts best. That polarisation's ε₁ first rises through zero at 0.74 eV, but with an ε₂ of 22 that is too damped to count as a plasmon. The lowest zero that is sharp, or has little loss, is the plasmon at 13.55 eV.", "Up to 8 eV, the mean ε₂ of the transitions between bands has a local peak of 29 at 2.0 eV. For light polarised along c, the ε₂ of the transitions between bands is already over 1 at 0.3 eV, the lowest energy that is looked at, so no onset is given. A clear window, in which it stays under 1 just above the plasmon, is looked for only where the plasmon lies under 5 eV.", "At 633 nm, by axis, ε is 7.2 + 33i across c and 12 + 20i along c. Depending on the polarisation, it reflects 59% across c and 49% along c, a contrast of 10 points.", "The absorption of a small sphere of it in water has no strong, clear peak between 0.5 and 5 eV, but rises to 52 μm² per μm³ by 5 eV. The sphere's plasmon needs ε₁ near −3.5 and a small ε₂.", "From 3.14 eV to 4.62 eV, ε₁ is negative for one polarisation and positive for another, and that is the widest of several such stretches. But to count as hyperbolic it has to be larger in size than ε₂ in both, and no such range is 0.05 eV wide. Within that stretch it comes nearest at 3.99 eV, where ε is 3.3 + 14i across c and −3.6 + 15i along c."]}, "run_times": {"this_property": ["r²SCAN single point with independent-particle optics (8 atoms, 600 k-points, 115 bands, k·p interpolation between the k-points): 67 s on 4 vCPUs (AMD EPYC)."]}}